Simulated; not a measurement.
{"formula": "La2Rh4GeSi3", "space_group": "P-4m2", "property": "orbital make-up of the electronic states", "method": {"name": "r²SCAN, with Löwdin's projections of the states", "program": "our DFT code", "known_error": "In our tests on 61 crystals, our DFT code and VASP agreed within 0.05 eV on a centre and 1 point on a share nine times in ten, but another choice of orbitals often changes a share by 10 to 60% of itself, and typically moves a centre by 0.1 eV, or by 0.3 for an early metal's d and 0.7 for a metal's p."}, "notes": ["Our DFT code projects the states on free atoms' orbitals, made orthogonal by Löwdin's method, and our own script averages over energy, so counts and shares are approximate.", "A shell's centre is the mean energy of the middle 80% of its filled states, over all its element's atoms, and its marks are the means around their 10% and 90% points. Its count includes its share of the bonds, so a formally empty shell has one too.", "Energies are from the Fermi level, and states are counted down to −12 eV, or −17 for La 5d, Ge 4s, Ge 4p and Si 3p. A shell may have gaps between its marks, so its centre is a mean and needn't be a level. Weight in a distant band can pull a mark far out, and the centre too.", "Densities of states are of both spins, and are converged to about 5%, except beside narrow peaks and in dips. Those at the Fermi level are averaged over about 0.1 eV, so beside a steep edge they take in its tail.", "The rest of the states lies in shells that aren't named, such as most elements' outer s, or in no orbital, as between the atoms. Most metals' empty p shells aren't projected on, so their neighbours' counts and shares take in part of that weight.", "The d shell of La is wide enough to take in part of the neighbours' states, so its weight in the filled states and at the Fermi level can be too high.", "The f shell of La is empty in the free atom, so its count is mixed in from other states, and its weight in the filled states and at the Fermi level depends much on the projection."], "structure": {"cell": {"a": 4.232, "c": 9.93}, "sites": [["La", "2g", 0, 0.5, 0.2556], ["Rh", "1a", 0, 0, 0], ["Rh", "1b", 0.5, 0.5, 0], ["Rh", "2g", 0, 0.5, 0.6303], ["Ge", "1c", 0.5, 0.5, 0.5], ["Si", "1d", 0, 0, 0.5], ["Si", "2g", 0, 0.5, 0.8761]], "relaxed_in": "r²SCAN", "starting_structure": "a calculated one from the Alexandria database"}, "values": {"filled_shells": {"La 5d": {"electrons_per_atom": 2.2, "centre_eV": -2.85, "lower_mark_eV": -7.9, "upper_mark_eV": -0.3}, "La 4f": {"electrons_per_atom": 0.2, "centre_eV": -2.03, "lower_mark_eV": -5.3, "upper_mark_eV": -0.3}, "Rh 4d": {"electrons_per_atom": 8.4, "centre_eV": -3.02, "lower_mark_eV": -5.0, "upper_mark_eV": -1.4}, "Ge 4s": {"electrons_per_atom": 1.3, "centre_eV": -9.14, "lower_mark_eV": -10.6, "upper_mark_eV": -3.9}, "Ge 4p": {"electrons_per_atom": 2.7, "centre_eV": -3.55, "lower_mark_eV": -7.7, "upper_mark_eV": -0.5}, "Si 3p": {"electrons_per_atom": 2.7, "centre_eV": -3.54, "lower_mark_eV": -6.2, "upper_mark_eV": -0.7}}, "states_at_the_fermi_level_per_eV_per_atom": 0.55, "mean_states_per_eV_per_atom_in_ranges_from_the_fermi_level": {"−1.5 to 0 eV": 0.53, "−0.3 to 0 eV": 0.55, "0 to 0.3 eV": 0.52, "0 to 1.5 eV": 0.48}, "shares_at_the_fermi_level_percent": {"Rh 4d": 32, "La 5d": 25, "Si 3p": 20, "Ge 4p": 8, "La 4f": 3, "Ge 4s": 1, "the rest": 10}, "states_at_the_fermi_level_per_eV_per_atom_of_its_element": {"La 5d": 0.7, "La 4f": 0.084, "Rh 4d": 0.45, "Ge 4s": 0.034, "Ge 4p": 0.45, "Si 3p": 0.38}}, "ground_state": {"method": "r²SCAN", "program": "our DFT code", "energy_above_hull_meV_per_atom": 43, "magnetic_order": "none"}, "notes_on_the_results": {"notes": ["Within 1.5 eV of the Fermi level the density of states, per eV and atom and averaged over about 0.1 eV, is highest (0.67) at +0.70 eV. Within 1.5 eV of the Fermi level it is lowest (0.32) at the upper end of that range."]}, "run_times": {"this_property": ["Our DFT code, r²SCAN single point with density of states (10 atoms, 324 k-points, 1,792-point k-mesh for the density of states): 29 s on 16 vCPUs (AMD EPYC)."]}}